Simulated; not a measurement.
{"material": "amorphous SiO₂/largely crystalline HfO₂ with an oxide layer of 50% P and 50% Tc", "family": "dipole layers between amorphous silica and largely crystalline hafnia", "design": {"dopant": "P", "codopant": "Tc", "share": 50}, "added_cations_1e14_per_cm2": {"P": 3.63, "Tc": 3.63}, "method": "Learned potentials made this structure. NEP89 quenched the two films, and PET-MAD relaxed them, and then, with every mass set to 25 u, melted the middle of the stack at 5000 K, held it at 3200 K for 4.5 ps, cooled it to 1400 K in 9 ps and then to 100 K, and relaxed it. r²SCAN at 500 eV (PAW, Γ point, dipole correction) then relaxed it for up to 12 steps, towards 0.12 eV/Å. Atoms tagged 0 stayed where the potentials put them, and those tagged 2 moved as one body. The undoped stacks' and crystalline oxides' values were calculated beforehand in the DFT code, with the same PAW files. A threshold shift is the vacuum step of a blank, which is the same stack with a layer of HfO₂, less this stack's. In trials with P alone, no chain of bonds joined the silica to the hafnia in 3 of 16 cells. The shift of such a cell is that of two separate faces with the oxide between them, and not of a bonded gate stack. In trials with Tc alone, no chain of bonds joined the silica to the hafnia in 8 of 11 cells. The shift of such a cell is that of two separate faces with the oxide between them, and not of a bonded gate stack.", "check_against_measurements": "This method missed its check: for six elements, differences between mean shifts were 0.32 V off, where 0.25 was allowed and predicting no change gives 0.44. That supports a large change's direction, and not its size. The other quantities are unchecked. No measured shift was compared for P. No measured shift was compared for Tc.", "limits": "There is no silicon channel, gate metal or fixed charge, and the layer was put at the interface by hand. The potentials have no explicit long-range electrostatics. PET-MAD's energies favour large dipoles more than r²SCAN's do, so it probably exaggerates differences between layers. The slab's free faces can set its gap. The melt's height is fixed by an assumed volume for each oxide, which the added thickness mostly repeats.", "note": "This is one small glass. Its step scatters from glass to glass by 0.6 to 1.2 V, depending on the layer, so only the mean of many is a prediction. A state's shares are as the DFT code divides it among the atoms, and another division would give other shares.", "zero_of_the_shifts": "The blank only adds HfO₂ to HfO₂, which should shift nothing, yet its vacuum step lies 0.26 ± 0.05 V from that of the stack with no layer, for an unknown cause. So the zero of these shifts is unsure by about that much, and those from the blank were mostly more negative than the measured ones.", "r2SCAN": {"vacuum_step_hafnia_less_silica_eV": -0.76, "slab_gap_eV": 1.225, "highest_filled_state_shares": {"Si": 0.0, "O": 0.95, "Hf": 0.05, "P": 0.0, "Tc": 0.0}, "lowest_empty_state_shares": {"Si": 0.0, "O": 0.5, "Hf": 0.01, "P": 0.01, "Tc": 0.48}, "threshold_shift_V": -1.157, "largest_force_left_eV_per_angstrom": 1.04, "dopants": {"P": {"effective_coordination_number": 3.92, "oxygen_bond_angstrom": 1.533, "share_of_its_oxygens_on_Si": 0.0, "share_of_its_oxygens_on_Hf": 0.81}, "Tc": {"effective_coordination_number": 3.79, "oxygen_bond_angstrom": 1.71, "share_of_its_oxygens_on_Si": 0.0, "share_of_its_oxygens_on_Hf": 0.25}}, "Si_O_Si_bridges": 48, "oxygens_on_one_Si": 0, "O_O_bonds": 0}, "structure_from_the_learned_potentials": {"cell_angstrom": [10.5, 10.5, 31.0], "elements": "Si Si O O Si O Si O O O O O Si O O O Si O O O O Si O O Si O O O O O Si O O O O O O Si O O Si O O O Si O O O O O O Si O Si O O O Si O Si Si O Si Si Si Si Si O Si O Si O O O O Hf O Hf O O Hf O O Hf Hf Hf O Hf Hf O Hf O O O O O O O O Hf Hf O O O Hf Hf O Hf O O O O O Hf O O Hf Hf O O O Hf O O O O O Hf O O O Hf Hf O O O O Hf Hf Hf O O O O O O O O O P O O Tc Tc O O O O O O O Tc O O O O O O O O P P Tc P O O", "tags": "11101100101010010100111100111001100011101110011100100000011110100000011022212222111112112111122221212221221222112112221111211121112221221121212111111111111111111111111111111111", "positions_angstrom": [[9.758, 7.285, 11.469], [9.888, 4.357, 11.161], [9.546, 7.502, 9.865], [8.092, 8.083, 7.563], [0.188, 2.754, 8.874], [8.336, 7.562, 12.217], [3.524, 4.917, 7.589], [3.116, 3.634, 6.644], [1.82, 9.53, 10.037], [4.098, 6.416, 5.097], [4.156, 3.298, 11.22], [0.769, 2.7, 5.668], [1.492, 9.388, 11.629], [2.774, 8.664, 6.067], [2.64, 6.227, 7.23], [7.67, 1.375, 9.488], [5.498, 5.743, 5.729], [0.177, 4.128, 9.752], [1.29, 6.825, 5.141], [4.812, 10.078, 5.661], [4.231, 8.525, 10.056], [4.334, 4.756, 10.462], [10.342, 5.789, 11.798], [3.747, 0.638, 10.6], [6.309, 0.128, 5.855], [5.06, 5.32, 7.236], [5.077, 5.228, 17.382], [3.97, 6.133, 11.297], [3.37, 4.671, 9.167], [6.863, 2.955, 7.298], [2.055, 2.389, 6.624], [5.205, 2.078, 9.092], [2.851, 8.595, 12.228], [10.346, 6.828, 7.482], [1.585, 2.335, 8.182], [8.13, 5.674, 8.576], [0.909, 0.386, 12.078], [7.431, 0.674, 10.95], [6.099, 1.436, 11.523], [6.619, 6.899, 5.673], [10.264, 1.43, 11.508], [10.391, 1.531, 9.89], [6.826, 6.962, 10.325], [3.594, 10.123, 8.096], [2.75, 7.057, 5.836], [8.274, 4.576, 10.924], [5.876, 4.681, 9.946], [7.16, 9.575, 10.862], [6.418, 1.572, 5.096], [9.166, 7.465, 5.241], [8.769, 0.874, 11.842], [3.431, 10.082, 6.49], [10.021, 4.987, 5.731], [7.791, 7.989, 5.956], [2.642, 0.963, 6.126], [6.151, 4.342, 5.122], [6.517, 0.387, 7.44], [4.106, 7.776, 11.506], [0.302, 8.373, 11.987], [3.37, 9.853, 9.652], [4.784, 1.887, 10.657], [9.66, 3.036, 7.651], [7.281, 5.448, 9.948], [9.029, 7.041, 8.402], [10.364, 6.546, 5.871], [6.956, 3.012, 5.665], [6.589, 1.735, 8.326], [8.534, 3.008, 5.269], [9.867, 3.431, 6.076], [10.266, 3.006, 12.022], [6.97, 8.087, 11.476], [7.341, 9.453, 5.403], [5.877, 7.374, 25.898], [8.27, 9.123, 23.891], [3.07, 0.373, 25.846], [5.262, 0.203, 20.192], [5.548, 2.124, 24.087], [9.686, 0.37, 24.376], [5.877, 0.374, 25.898], [3.02, 9.125, 23.889], [10.386, 9.2, 21.716], [7.235, 4.008, 21.495], [0.707, 4.613, 16.026], [8.335, 2.16, 21.756], [0.279, 3.848, 20.385], [7.021, 9.123, 25.476], [9.464, 7.407, 22.289], [8.395, 5.763, 21.742], [4.435, 7.374, 24.371], [6.591, 1.555, 21.042], [3.054, 9.047, 21.767], [6.849, 10.369, 16.473], [3.005, 10.275, 16.015], [5.548, 5.623, 24.086], [3.019, 2.125, 23.889], [0.628, 0.37, 25.902], [3.019, 5.627, 23.889], [1.29, 2.034, 20.078], [8.318, 3.875, 25.85], [5.521, 3.394, 20.674], [1.773, 5.621, 25.476], [5.877, 3.875, 25.9], [0.298, 9.122, 24.088], [1.424, 8.01, 21.625], [7.022, 5.623, 25.476], [1.773, 2.121, 25.476], [4.087, 1.962, 20.258], [7.022, 2.123, 25.477], [0.627, 3.872, 25.904], [3.068, 3.873, 25.844], [4.596, 5.079, 20.107], [4.041, 7.308, 22.248], [8.269, 2.125, 23.892], [2.646, 1.854, 21.695], [9.514, 5.539, 20.002], [3.069, 7.374, 25.847], [9.685, 7.371, 24.376], [4.436, 3.875, 24.372], [2.452, 6.277, 19.965], [4.324, 3.801, 22.271], [9.327, 2.36, 19.967], [10.465, 0.878, 19.005], [0.297, 5.622, 24.09], [1.127, 2.29, 14.383], [8.9, 0.465, 17.689], [4.198, 0.356, 22.193], [0.297, 2.122, 24.091], [3.909, 6.41, 18.686], [6.161, 9.091, 21.199], [3.653, 9.501, 19.912], [0.629, 7.371, 25.901], [1.774, 9.12, 25.475], [9.685, 3.871, 24.377], [0.462, 1.841, 17.038], [8.318, 7.374, 25.851], [8.318, 0.372, 25.849], [7.956, 7.64, 20.055], [3.22, 5.528, 21.66], [4.437, 0.375, 24.373], [8.769, 6.757, 18.426], [5.548, 9.124, 24.086], [10.064, 9.691, 19.851], [8.269, 5.626, 23.891], [1.602, 0.104, 21.893], [9.417, 0.493, 22.266], [2.502, 5.827, 17.228], [1.669, 10.348, 18.288], [8.86, 4.071, 14.244], [6.862, 10.183, 18.93], [7.742, 9.991, 17.727], [3.6, 8.23, 17.604], [5.561, 7.445, 19.408], [3.228, 9.93, 17.642], [7.668, 4.963, 15.007], [8.215, 8.535, 17.54], [7.433, 5.333, 18.211], [7.588, 9.316, 13.942], [1.833, 3.95, 21.643], [5.536, 8.036, 12.286], [0.092, 6.524, 17.555], [5.145, 0.043, 14.153], [6.241, 9.536, 14.921], [9.618, 3.908, 22.175], [2.963, 2.805, 16.323], [8.364, 6.239, 15.9], [6.585, 5.537, 13.872], [5.532, 8.068, 15.337], [0.903, 4.295, 18.45], [6.539, 6.634, 21.658], [6.121, 3.251, 18.614], [6.478, 7.739, 20.597], [1.084, 5.377, 17.396], [1.337, 2.84, 15.939], [6.308, 4.413, 17.685], [6.862, 3.858, 16.297], [4.539, 0.483, 18.054]]}, "structure_after_r2SCAN": {"cell_angstrom": [10.5, 10.5, 31.0], "elements": "Si Si O O Si O Si O O O O O Si O O O Si O O O O Si O O Si O O O O O Si O O O O O O Si O O Si O O O Si O O O O O O Si O Si O O O Si O Si Si O Si Si Si Si Si O Si O Si O O O O Hf O Hf O O Hf O O Hf Hf Hf O Hf Hf O Hf O O O O O O O O Hf Hf O O O Hf Hf O Hf O O O O O Hf O O Hf Hf O O O Hf O O O O O Hf O O O Hf Hf O O O O Hf Hf Hf O O O O O O O O O P O O Tc Tc O O O O O O O Tc O O O O O O O O P P Tc P O O", "tags": "11101100101010010100111100111001100011101110011100100000011110100000011022212222111112112111122221212221221222112112221111211121112221221121212111111111111111111111111111111111", "positions_angstrom": [[9.711, 7.317, 11.488], [9.857, 4.372, 11.164], [9.51, 7.51, 9.877], [8.092, 8.083, 7.563], [0.189, 2.765, 8.878], [8.301, 7.652, 12.253], [3.524, 4.917, 7.589], [3.116, 3.634, 6.644], [1.801, 9.553, 10.038], [4.098, 6.416, 5.097], [4.138, 3.297, 11.212], [0.769, 2.7, 5.668], [1.47, 9.41, 11.629], [2.774, 8.664, 6.067], [2.64, 6.227, 7.23], [7.667, 1.385, 9.49], [5.498, 5.743, 5.729], [0.164, 4.138, 9.764], [1.29, 6.825, 5.141], [4.812, 10.078, 5.661], [4.204, 8.523, 10.05], [4.315, 4.758, 10.465], [10.272, 5.81, 11.815], [3.741, 0.64, 10.594], [6.309, 0.128, 5.855], [5.06, 5.32, 7.236], [4.128, 5.998, 17.697], [3.939, 6.139, 11.289], [3.359, 4.671, 9.163], [6.863, 2.955, 7.298], [2.055, 2.389, 6.624], [5.205, 2.08, 9.09], [2.822, 8.604, 12.221], [10.346, 6.828, 7.482], [1.585, 2.335, 8.182], [8.13, 5.674, 8.576], [0.897, 0.41, 12.09], [7.413, 0.687, 10.948], [6.084, 1.447, 11.526], [6.619, 6.899, 5.673], [10.244, 1.449, 11.518], [10.391, 1.55, 9.902], [6.825, 6.968, 10.341], [3.594, 10.123, 8.096], [2.75, 7.057, 5.836], [8.244, 4.574, 10.915], [5.853, 4.698, 9.944], [7.111, 9.594, 10.849], [6.418, 1.572, 5.096], [9.166, 7.465, 5.241], [8.755, 0.868, 11.832], [3.431, 10.082, 6.49], [10.021, 4.987, 5.731], [7.791, 7.989, 5.956], [2.642, 0.963, 6.126], [6.151, 4.342, 5.122], [6.517, 0.387, 7.44], [4.076, 7.779, 11.499], [0.277, 8.398, 11.976], [3.355, 9.86, 9.651], [4.773, 1.893, 10.651], [9.66, 3.036, 7.651], [7.262, 5.454, 9.938], [9.029, 7.041, 8.402], [10.364, 6.546, 5.871], [6.956, 3.012, 5.665], [6.589, 1.735, 8.326], [8.534, 3.008, 5.269], [9.867, 3.431, 6.076], [10.214, 3.025, 12.038], [6.934, 8.112, 11.477], [7.341, 9.453, 5.403], [4.822, 8.054, 26.234], [7.214, 9.803, 24.227], [2.014, 1.054, 26.182], [4.237, 0.89, 20.492], [4.492, 2.804, 24.423], [8.631, 1.05, 24.712], [4.821, 1.054, 26.234], [1.964, 9.805, 24.225], [9.352, 9.865, 22.084], [6.181, 4.673, 21.903], [-0.231, 5.21, 16.351], [7.295, 2.826, 22.098], [-0.754, 4.488, 20.715], [5.965, 9.803, 25.812], [8.423, 8.066, 22.619], [7.347, 6.415, 22.124], [3.38, 8.054, 24.708], [5.581, 2.246, 21.29], [2.021, 9.733, 22.096], [5.951, 10.906, 16.646], [1.997, 11.008, 16.3], [4.492, 6.303, 24.422], [1.964, 2.805, 24.225], [-0.428, 1.051, 26.238], [1.964, 6.307, 24.225], [0.286, 2.695, 20.394], [7.262, 4.555, 26.186], [4.502, 4.11, 20.981], [0.717, 6.301, 25.812], [4.821, 4.555, 26.236], [-0.758, 9.802, 24.424], [0.391, 8.682, 21.987], [5.966, 6.303, 25.813], [0.717, 2.802, 25.812], [3.085, 2.67, 20.563], [5.966, 2.803, 25.813], [-0.428, 4.552, 26.24], [2.012, 4.554, 26.18], [3.536, 5.773, 20.417], [3.014, 7.995, 22.573], [7.213, 2.805, 24.228], [1.646, 2.544, 22.024], [8.462, 6.189, 20.345], [2.013, 8.054, 26.184], [8.629, 8.052, 24.713], [3.38, 4.555, 24.708], [1.444, 7.036, 20.278], [3.287, 4.488, 22.584], [8.322, 2.995, 20.318], [9.454, 1.505, 19.362], [-0.759, 6.302, 24.426], [0.311, 2.844, 14.761], [7.886, 1.149, 18.019], [3.172, 1.052, 22.5], [-0.759, 2.802, 24.427], [2.906, 7.131, 19.01], [5.134, 9.791, 21.524], [2.647, 10.172, 20.228], [-0.427, 8.052, 26.237], [0.718, 9.8, 25.811], [8.629, 4.551, 24.713], [-0.494, 2.499, 17.389], [7.262, 8.054, 26.187], [7.263, 1.052, 26.185], [6.937, 8.37, 20.408], [2.18, 6.229, 21.977], [3.381, 1.055, 24.709], [7.869, 7.497, 18.859], [4.492, 9.805, 24.422], [9.061, 10.308, 20.183], [7.213, 6.306, 24.227], [0.574, 0.797, 22.219], [8.372, 1.164, 22.59], [1.5, 6.538, 17.534], [0.656, 10.957, 18.595], [7.833, 3.739, 14.672], [5.79, 10.812, 19.132], [6.762, 10.634, 18.0], [2.7, 8.956, 17.866], [4.563, 8.12, 19.749], [2.231, 10.635, 17.919], [6.726, 4.99, 15.0], [7.301, 9.2, 17.85], [6.587, 6.234, 18.127], [7.107, 9.762, 14.227], [0.801, 4.637, 21.944], [5.502, 8.049, 12.281], [-0.936, 7.158, 17.788], [4.527, 0.184, 14.172], [5.678, 9.886, 15.1], [8.589, 4.57, 22.5], [2.018, 3.481, 16.761], [7.54, 6.429, 15.282], [5.679, 5.167, 13.694], [5.12, 8.354, 15.506], [-0.082, 4.984, 18.787], [5.511, 7.31, 21.983], [5.368, 4.209, 19.007], [5.462, 8.435, 20.941], [0.1, 6.043, 17.716], [0.416, 3.465, 16.3], [5.409, 5.244, 17.916], [5.778, 4.504, 16.553], [3.489, 1.227, 18.373]]}, "run_times": ["melt and quench of 2 cells with the learned potential PET-MAD, 64 runs (176 atoms): 3,109 to 8,227 s each on 4 vCPUs (AMD EPYC, Intel Xeon).", "r²SCAN relaxation, 126 runs (176 atoms): 161 to 2,006 s each on 16 vCPUs (AMD EPYC, Intel Xeon).", "HSE06 single point, 3 runs (176 atoms): 823 to 1,023 s each on 16 vCPUs (AMD EPYC)."]}